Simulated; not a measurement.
{"subject": "3C-SiC with Be on 1.56% of the Si sites (7.6×10²⁰ cm⁻³)", "series": ["Dopants on 1.56% of the Si sites of 3C-SiC (7.6×10²⁰ cm⁻³)", "Be on Si in 3C-SiC"], "host": {"name": "3C-SiC", "space_group": "F-43m", "conventional_vectors_ang": {"a": [4.357, 0.0, 0.0], "b": [0.0, 0.0, 4.357], "c": [0.0, -4.357, 0.0]}, "about": "Its lattice was relaxed beforehand in our DFT code, with r²SCAN.", "conduction_edge_at": "X", "valence_edge_at": "Γ"}, "cell": {"about": "One neutral dopant in a periodic cell with the undoped lattice, so the dopants form an ordered array, all of them substitutional, with no pairs, clusters or compensating defects. It doesn't show whether so much can be dissolved, or how much of it would be active in a real sample. In particular, one neutral dopant can't form a negative DX centre by taking another's electron.", "formula": "Si63C64Be", "nearest_dopants_apart_ang": 12.3, "vectors_ang": [[0.0, 8.713, 8.713], [8.713, 0.0, 8.713], [8.713, 8.713, 0.0]]}, "structure": {"method": "r²SCAN in VASP 6.6.1 (our patched build), on a k-mesh of 3×3×3, through Γ, with our own optimiser. PBEsol first relaxed 6 starts with no symmetry in a cell of 64 atoms: the dopant on its site, with its neighbours moved out or in, with a bond broken in either of two ways, and shaken. r²SCAN then relaxed the lowest few there, each with the symmetry that it nearly had, and the best once more with no symmetry and a bond stretched. The lowest, and up to three others that might be lower at this concentration, were then relaxed in this cell. A form with less symmetry is taken only if it's lower by about 0.03 eV. In r²SCAN, a dopant whose valence differs from the replaced atom's began with a moment, and unless one is given lost it, or was lower without it. A hybrid's own relaxation, which wasn't run, might trap a carrier that this leaves free.", "site": "Si site, beside 4 C", "point_group": "3m", "keeps_the_site's_symmetry": false, "dopant's_move_ang": 0.21, "bonds_ang": ["C 1.837", "C 1.837", "C 1.837", "C 2.235"], "moment_bohr_magnetons": 1.1, "the_replaced_atom's_bonds_ang": ["C 1.887", "C 1.887", "C 1.887", "C 1.887"], "atoms_near_the_dopant_ang": ["Be 0.000 0.000 0.000", "C 1.216 0.973 0.973", "C -0.973 -1.216 0.973", "C -0.973 0.973 -1.216", "C 1.290 -1.290 -1.290", "Si 0.126 2.041 2.041", "Si -2.041 -0.126 2.041", "Si -2.041 2.041 -0.126", "Si 2.275 2.043 -0.110", "Si -2.043 -2.275 -0.110", "Si 2.275 -0.110 2.043", "Si 0.110 -2.275 2.043", "Si -2.043 -0.110 -2.275", "Si 0.110 2.043 -2.275", "Si 0.097 -2.297 -2.297", "Si 2.297 -0.097 -2.297", "Si 2.297 -2.297 -0.097", "C -0.971 0.971 3.149", "C -0.971 3.149 0.971", "C -3.149 0.971 0.971", "C 1.207 -1.207 3.150", "C 1.207 3.150 -1.207", "C -3.150 -1.207 -1.207", "C 3.388 0.975 -1.207", "C -0.975 -3.388 -1.207", "C 3.388 -1.207 0.975", "C 1.206 -3.388 0.975", "C -0.975 -1.206 -3.388", "C 1.206 0.975 -3.388"], "other_forms": [{"energy_over_it_eV": 0.04, "site": "Si site, beside 4 C", "point_group": "-43m", "keeps_the_site's_symmetry": true, "dopant's_move_ang": 0.0, "bonds_ang": ["C 1.915", "C 1.915", "C 1.915", "C 1.915"], "moment_bohr_magnetons": 1.6}], "notes": ["Another site or form lies close, and the other methods might prefer it."]}, "lattice_strain": {"method": "r²SCAN in VASP 6.6.1 (our patched build): the doped cell's stress, less the undoped cell's and corrected for the plane waves' cutoff and the forces left on its atoms, over the host's stiffness. This is the strain that would free the cell, to first order, averaged over the dopant's orientations. It includes the free carriers' own effect. The bands below are at the undoped lattice, and the gap's further change is the undoped host's under this strain, in r²SCAN.", "known_error": "Against measured lattices, for 17 dopants in Si, Ge, diamond, GaAs, GaSb and two oxides, the median error in the strain over the dopants' density was 0.25 Å³, or 9%, with every sign right, which passed our check. In those oxides, Nb's in SrTiO₃ was 1% too large, and Sn's in In₂O₃ 37% too small. It has no layered host.", "mean_linear_strain_percent": -0.008, "linear_strain_over_the_dopants'_density_ang3": -0.1, "gap's_further_change_eV": 0.0}, "bands": {"method": "Each method is a self-consistent run in VASP 6.6.1 (our patched build) on the structure above, with a Gaussian smearing of 0.08 eV and no spin–orbit coupling. Our own script unfolds its orbitals by projecting them on the host's Bloch states. A doped cell's band edge is where most of the weight of the host's edge state has gone, so the dopant's own states may lie in the gap beyond it. Where the dopant splits degenerate states, an edge or valley is the mean of those that fold onto one k-point of the cell. Changes are from the same cell with no dopant, and an edge's own shift is against the mean potential at the cores of the host's atoms beyond the dopant's neighbours. A share on an atom is that of the weight within all the atoms' spheres. Carriers count as free where over half of their orbital (or 35%, if that gives a whole number of them) lies on the host's few states nearest the edge, or nearly all on its nearest dozen, and the edge itself holds some. Two filled orbitals that share one such state evenly count as one. The plane waves reach 430 eV, with the PAW files Be_GW, C_GW and Si_GW. The undoped host's Fermi surface for that many carriers comes from fine k-meshes of its primitive cell, in the same method, at 0 K, and gives the rigid bands' values. The unfolded band's shift and slope at 4 pairs of k-points then give the values with the dopant, and those with the same carriers in a uniform background in its place. Those points lie away from the array's Bragg planes, on HSE06's surface for the nearest of 0.5, 1, 2 or 3 carriers in the cell. An ordered array also slows an orbital just by mixing in the host's states that it folds nearby, as a random alloy wouldn't. So the slope is divided by that which the same mixture of up to 14 of the nearest would have in the rigid bands. The Fermi level and the edges keep the array's repulsion between those states, except among nearly level ones, whose mean is taken. The optical mass is ne²/ε₀ωp², with ωp unscreened, so a measured plasma edge lies lower by about √ε∞. It has no enhancement by phonons. None of these functionals has the carriers' dynamical screening, which narrows a real doped crystal's gap, and only the hybrid has part of their exchange. Levels are from the doped cell's valence edge, and their ranges are over the k-points that were run. The dopant's own are the states with over a quarter of their weight on it, within the energies that were looked at. For these levels, an edge that isn't well defined is taken as the undoped cell's, aligned by the potential at the cores, or, in a cell with no free carriers or partly filled band, as its lowest empty level, if that is higher.", "known_error": "The masses missed our check against measured plasma energies: for 10 pairs of host and dopant, HSE06's median error was 32%, and the meta-GGAs' 19 to 34%. In HSE06, Mo in In₂O₃ got no mass, and counts as a miss. P in Ge was within 1%, Sn in In₂O₃ about 10% too light, C in GaAs 45% too heavy, and Nb in SrTiO₃ 65% too light. Two labs' masses for Al in ZnO themselves differ by a factor of 1.8. The rise of the absorption edge, or of the Fermi level over the valence edge, missed our check: for 10 donors in oxides and GaN, HSE06's was always above the measured one, by a median of 0.24 eV, or 82%, and the meta-GGAs' by 0.23 to 0.29 eV. It had the right order in 39 of the 41 pairs of one lab's samples that differ by over 0.05 eV. The gap's narrowing by carriers missed our check: for Si in β-Ga₂O₃ and Zn in GaAs, HSE06 gave only about 12% of that inferred from measurements, and the meta-GGAs about 5%. Which of a dopant's carriers are bound, and its own levels, weren't checked against measurements, and one dopant in a cell can't be a mixture of charge states. Mo on 6.25% of In₂O₃'s In sites has no free electrons here in HSE06, though measured Mo-doped films have 2 to 5×10²⁰ cm⁻³. In our tests on F in ZnO and Al in Si, a cutoff of 620 eV with finer grids moved the meta-GGAs' change of gap, Fermi level and mass by at most 1%. For Al in 54 atoms of Si, a finer k-mesh moved HSE06's by 3%, 1% and under 1%. The array's shape matters. For 147 dopants in two shapes of cell, scaled to one concentration, r²SCAN's change of gap differed by a median of 0.012 eV (28% of it), and for one in ten by over 0.04 eV, or more than its own size. Between two shapes of cell, for 120 donors and acceptors in r²SCAN, the dopant's effect on the Fermi level differed by a median of 0.006 eV (2% of its depth), and for one in ten by over 0.04 eV (9%). Its effect on the mass differed by under 4% of the mass for nine in ten.", "r²SCAN, a meta-GGA": {"k_mesh": "3×3×3, through Γ", "spin": "It was started with a moment, and the array's moments are all parallel. An edge's level is the two spins' mean.", "outcome": "Each dopant gives 1 free hole to the host's valence band, or 7.6×10²⁰ cm⁻³.", "moment_bohr_magnetons": {"cell": 1.09, "in_the_dopant's_sphere": 0.03, "in_its_neighbours'": 0.42}, "undoped_gap_eV": 1.72, "gap_change_eV": -0.011, "conduction_edge": {"shift_eV": 0.071, "weight_kept_percent": 99, "on_the_dopant_percent": 0.3, "minority_spin_over_majority_eV": 0.004}, "valence_edge": {"shift_eV": 0.082, "weight_kept_percent": 79, "on_the_dopant_percent": 2.6, "split_in_the_minority_spin_between": [{"shift_eV": -0.261, "weight_percent": 15}, {"shift_eV": -0.082, "weight_percent": 28}, {"shift_eV": 0.146, "weight_percent": 51}], "minority_spin_over_majority_eV": -0.031}, "free_holes": {"with_the_dopant": {"fermi_level_below_the_valence_edge_eV": 0.048, "fermi_level_below_the_conduction_edge_eV": 1.758, "optical_mass_in_electron_masses": 0.785, "unscreened_plasma_energy_eV": 1.15}, "undoped_in_a_uniform_background": {"gap_change_eV": 0.019, "fermi_level_below_the_valence_edge_eV": 0.096, "optical_mass_in_electron_masses": 0.678, "unscreened_plasma_energy_eV": 1.24}, "undoped_with_rigid_bands": {"fermi_level_below_the_valence_edge_eV": 0.096, "optical_mass_in_electron_masses": 0.676, "unscreened_plasma_energy_eV": 1.24, "states_at_the_fermi_level_per_eV_cm3": 1.1e+22}, "rigid_bands'_change_with_spin_orbit_coupling": {"fermi_level's_depth_eV": 0.005, "optical_mass_percent": 1}}, "band_at_the_fermi_surface": {"slope_over_the_undoped_band's": 0.87, "at_each_pair_of_k_points": [0.87, 0.87, 0.87, 0.87], "with_only_the_seven_nearest_put_down_to_the_array": 0.88, "with_the_array's_own_slowing": 0.79, "weight_kept_percent": 74, "on_the_dopant_percent": 4.0, "mostly_in_its_shell": "p", "on_the_replaced_atom_when_undoped_percent": 0.4}, "impurity_bands_in_the_gap": [{"spin": "minority", "mean_eV": 0.73, "range_eV": [0.57, 0.91], "filled_percent": 0, "on_the_dopant_percent": 7, "on_its_neighbours_percent": 47, "can_hold_electrons": 1}], "energies_looked_at_eV": [-1.2, 5.2], "notes": ["The mass with the dopant is rough, and may change much with the cell, since the band keeps only 70% of its weight at the sampled k-points."]}, "TASK, a meta-GGA made for band gaps": {"k_mesh": "3×3×3, through Γ", "spin": "It was started with a moment, and the array's moments are all parallel. An edge's level is the two spins' mean.", "outcome": "The dopant mixes so strongly with the host's valence band that its holes are neither clearly free nor clearly bound, so they are given no number, Fermi level or mass.", "moment_bohr_magnetons": {"cell": 1.21, "in_the_dopant's_sphere": 0.04, "in_its_neighbours'": 0.46}, "undoped_gap_eV": 1.99, "conduction_edge": {"shift_eV": 0.075, "weight_kept_percent": 99, "on_the_dopant_percent": 0.3, "split_in_the_minority_spin_between": [{"shift_eV": 0.048, "weight_percent": 33}, {"shift_eV": 0.09, "weight_percent": 66}], "minority_spin_over_majority_eV": 0.003}, "valence_edge": {"note": "It isn't well defined, since the dopant spreads its weight over levels that lie well apart.", "split_in_the_minority_spin_between": [{"shift_eV": -0.272, "weight_percent": 15}, {"shift_eV": -0.091, "weight_percent": 27}, {"shift_eV": 0.166, "weight_percent": 51}]}, "valence_band_at_the_level_that_one_hole_for_each_dopant_would_reach": {"slope_over_the_undoped_band's": 0.87, "at_each_pair_of_k_points": [0.87, 0.87, 0.87, 0.87], "with_only_the_seven_nearest_put_down_to_the_array": 0.88, "with_the_array's_own_slowing": 0.8, "weight_kept_percent": 75, "on_the_dopant_percent": 3.6, "mostly_in_its_shell": "p", "on_the_replaced_atom_when_undoped_percent": 0.4}, "impurity_bands_in_the_gap": [{"spin": "minority", "mean_eV": 0.06, "range_eV": [-0.05, 0.17], "filled_percent": 49, "on_the_dopant_percent": 5, "on_its_neighbours_percent": 22, "can_hold_electrons": 1}, {"spin": "minority", "mean_eV": 0.72, "range_eV": [0.55, 0.9], "filled_percent": 0, "on_the_dopant_percent": 6, "on_its_neighbours_percent": 47, "can_hold_electrons": 1}], "energies_looked_at_eV": [-1.1, 5.6]}, "LAK, a meta-GGA made for gaps and bonding": {"k_mesh": "3×3×3, through Γ", "spin": "It was started with a moment, and the array's moments are all parallel. An edge's level is the two spins' mean.", "outcome": "Each dopant gives 1 free hole to the host's valence band, or 7.6×10²⁰ cm⁻³.", "moment_bohr_magnetons": {"cell": 1.09, "in_the_dopant's_sphere": 0.04, "in_its_neighbours'": 0.42}, "undoped_gap_eV": 2.134, "gap_change_eV": -0.018, "conduction_edge": {"shift_eV": 0.07, "weight_kept_percent": 99, "on_the_dopant_percent": 0.3, "split_in_the_minority_spin_between": [{"shift_eV": 0.043, "weight_percent": 33}, {"shift_eV": 0.084, "weight_percent": 66}], "minority_spin_over_majority_eV": 0.001}, "valence_edge": {"shift_eV": 0.088, "weight_kept_percent": 79, "on_the_dopant_percent": 2.8, "split_in_the_minority_spin_between": [{"shift_eV": -0.261, "weight_percent": 15}, {"shift_eV": -0.077, "weight_percent": 28}, {"shift_eV": 0.152, "weight_percent": 51}], "minority_spin_over_majority_eV": -0.034}, "free_holes": {"with_the_dopant": {"fermi_level_below_the_valence_edge_eV": 0.048, "fermi_level_below_the_conduction_edge_eV": 2.165, "optical_mass_in_electron_masses": 0.804, "unscreened_plasma_energy_eV": 1.14}, "undoped_in_a_uniform_background": {"gap_change_eV": 0.021, "fermi_level_below_the_valence_edge_eV": 0.099, "optical_mass_in_electron_masses": 0.681, "unscreened_plasma_energy_eV": 1.24}, "undoped_with_rigid_bands": {"fermi_level_below_the_valence_edge_eV": 0.099, "optical_mass_in_electron_masses": 0.679, "unscreened_plasma_energy_eV": 1.24, "states_at_the_fermi_level_per_eV_cm3": 1.1e+22}}, "band_at_the_fermi_surface": {"slope_over_the_undoped_band's": 0.85, "at_each_pair_of_k_points": [0.85, 0.85, 0.85, 0.85], "with_only_the_seven_nearest_put_down_to_the_array": 0.87, "with_the_array's_own_slowing": 0.77, "weight_kept_percent": 72, "on_the_dopant_percent": 4.4, "mostly_in_its_shell": "p", "on_the_replaced_atom_when_undoped_percent": 0.4}, "impurity_bands_in_the_gap": [{"spin": "minority", "mean_eV": 0.85, "range_eV": [0.7, 1.01], "filled_percent": 0, "on_the_dopant_percent": 7, "on_its_neighbours_percent": 50, "can_hold_electrons": 1}], "energies_looked_at_eV": [-1.2, 5.6], "notes": ["The mass with the dopant is rough, and may change much with the cell, since the band keeps only 68% of its weight at the sampled k-points."]}, "no_result": {"HSE06": "It wasn't run in this cell."}, "agreement": "The methods that give one agree on the number of free carriers. At the undoped lattice the gap narrows in r²SCAN and LAK. Against the rigid bands', the optical mass rises in r²SCAN and LAK."}, "run_times": ["PBEsol relaxation of a doped cell in VASP, 6 runs (64 atoms): 130 to 237 s each on 8 vCPUs (AMD EPYC).", "r²SCAN relaxation of a doped cell in VASP, 2 runs (64 atoms): 353 to 910 s each on 16 vCPUs (AMD EPYC).", "r²SCAN relaxation of a doped cell in VASP, 3 runs (64 to 128 atoms): 1,048 to 1,600 s each on 32 vCPUs (Intel Xeon).", "r²SCAN bands of the doped cell in VASP (128 atoms): 2,111 s on 32 vCPUs (AMD EPYC).", "r²SCAN bands of the undoped cell in VASP (128 atoms): 584 s on 32 vCPUs (Intel Xeon).", "r²SCAN bands of the undoped cell with carriers in a uniform background in VASP (128 atoms): 774 s on 32 vCPUs (Intel Xeon).", "TASK bands of the doped cell in VASP (128 atoms): 1,276 s on 32 vCPUs (Intel Xeon).", "TASK bands of the undoped cell in VASP (128 atoms): 571 s on 32 vCPUs (Intel Xeon).", "TASK bands of the undoped cell with carriers in a uniform background in VASP (128 atoms): 609 s on 32 vCPUs (Intel Xeon).", "LAK bands of the doped cell in VASP (128 atoms): 1,318 s on 32 vCPUs (Intel Xeon).", "LAK bands of the undoped cell in VASP (128 atoms): 781 s on 32 vCPUs (AMD EPYC).", "LAK bands of the undoped cell with carriers in a uniform background in VASP (128 atoms): 593 s on 32 vCPUs (AMD EPYC).", "r²SCAN stress of the doped cell in VASP (128 atoms): 1,181 s on 32 vCPUs (Intel Xeon).", "r²SCAN stress of the undoped cell in VASP (128 atoms): 735 s on 32 vCPUs (AMD EPYC)."]}